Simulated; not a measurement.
{"material": "amorphous Ta₀.₆Si₀.₄O₂.₃ on monolayer MoTe₂", "family": "amorphous insulators on monolayer channels", "design": {"channel": "MoTe2", "host": "Ta", "guest": "Si", "share": 0.4, "nitrogen": 0}, "what": "one periodic stack of amorphous Ta₀.₆Si₀.₄O₂.₃ and monolayer MoTe₂, with two interfaces", "formula": "Mo12Ta26H8O103Si17Te24", "method": "A stack is periodic, with one perfect trigonal prismatic sheet of 12 formula units between the two faces of a film of the insulator. The film was melted and quenched alone by the learned potential PET-MAD, with every mass set to 25 u, and four hydrogens on each face, which extra anions balance (two H₂O in an oxide). Restraints kept it within 21 Å, the anions apart, and each hydrogen on an anion near its face. That potential, with D3's dispersion, laid the sheet on the film and set the stack's height. Then r²SCAN+rVV10 relaxed its atoms for up to about eight steps at Γ, and r²SCAN at one other k-point lined up the sheet and the film's middle by the potentials at their atoms. The insulator's edges are medians over 6 cells of the glass alone, which PET-MAD quenched and r²SCAN relaxed. They are from PBE0 with 1/ε∞ of exact exchange, in one snapshot of PET-MAD's zero-point and 300 K vibrations. The sheet is cut from the 2H crystal, as r²SCAN+rVV10 relaxes that. Its edges are the free sheet's in HSE06, each moved as spin–orbit coupling moves r²SCAN's. The code is our DFT code, but for the crystal, the spin–orbit shifts and the glass's ε∞, which are VASP's.", "check_against_measurements": {"summary": "This method failed its check, against 20 barriers for holes by photoemission on MoS₂ and WS₂ of one or more layers. A change of insulator was 1.31 eV off (root mean square), where 0.5 was allowed and predicting no change gives 1.28. The values were 1.0 eV off, and the worst, one each of TiO₂ and ZnO, 2.5 eV. Three changes of channel on silica were 0.95 eV off, against 0.57. Six conduction edges by internal photoemission were from 0.4 eV too low to 1.4 eV too high. These figures are from before hydrogen was tethered to the anions in the melt. The channel's gap, which the barrier for electrons subtracts, is unchecked, as are the density, the permittivity and the bonds.", "properties": {}}, "caveats": ["The barriers rest on the dipoles of the film's faces, which the potential and the assumed amount of hydrogen set, and the standard errors leave that out. The potential feels no long-range field, and nothing keeps a film unpolarised. So a stack's barriers are for the film's middle, between faces whose own can differ by 2 eV. An insulator that is grown on a sheet may meet it quite differently, and its screening of the sheet's gap isn't included.", "A stack has a gap if r²SCAN gives it over 0.3 eV at its one k-point. The others are averaged in, and the mean is unsound if they are the majority.", "By our own rule, a cell is partly crystallised if its cations' strongest Bragg peak is over half a perfect crystal's. Glassy ones have 0.15 to 0.4 of it, and some lie between.", "The hybrid's gaps of these glasses can miss those of real films by about 2 eV either way. Silica's is 9.9 eV against a measured 8.9 (Afanas'ev and Stesmans, 2000).", "The quick quench leaves defects in some films, such as molecules of water, or silicon with under four anions."], "this_stack": {"electron_barrier_ev": 0.602, "hole_barrier_ev": 4.409, "r2scan_gap_at_one_k_point_ev": 1.068}, "mean_of_all_stacks": {"electron_barrier_ev": 0.659, "hole_barrier_ev": 4.347, "percent_with_a_gap": 93.75}, "partly_crystallised": false, "strongest_bragg_peak_of_the_cations": 0.247, "closest_pair_across_without_hydrogen": {"atoms": "Te–O", "angstrom": 2.92}, "hydrogens_on_no_anion": 0, "oxygens_with_two_or_more_hydrogens": 1, "silicons_with_under_four_anions": 0, "quench_ps": 14.1, "structure_from_learned_potential": {"lattice_angstrom": [[12.271, 0.0, 0.0], [-6.135, 10.627, 0.0], [0.0, 0.0, 25.593]], "sites_fractional": [["Mo", 0.1415, 0.6759, 0.0647], ["Te", 0.8082, 0.3438, 0.9941], ["Te", 0.8071, 0.3424, 0.1349], ["Mo", 0.3104, 0.0109, 0.0627], ["Te", 0.9746, 0.6737, 0.995], ["Te", 0.9751, 0.6781, 0.1348], ["Mo", 0.1427, 0.1792, 0.0633], ["Te", 0.8069, 0.8437, 0.9943], ["Te", 0.8068, 0.8417, 0.1337], ["Mo", 0.3083, 0.5097, 0.064], ["Te", 0.9736, 0.1785, 0.9945], ["Te", 0.9758, 0.1775, 0.1341], ["Mo", 0.4748, 0.8433, 0.0639], ["Te", 0.1411, 0.5097, 0.994], ["Te", 0.142, 0.5095, 0.1347], ["Mo", 0.475, 0.3432, 0.0636], ["Te", 0.1425, 0.0113, 0.9938], ["Te", 0.1434, 0.0119, 0.1314], ["Mo", 0.6406, 0.676, 0.0638], ["Te", 0.3095, 0.3444, 0.9928], ["Te", 0.3087, 0.3433, 0.134], ["Mo", 0.8077, 0.0101, 0.0646], ["Te", 0.4744, 0.6764, 0.9936], ["Te", 0.4749, 0.6765, 0.1341], ["Mo", 0.6415, 0.1768, 0.0639], ["Te", 0.3073, 0.8413, 0.9935], ["Te", 0.3085, 0.8447, 0.1339], ["Mo", 0.808, 0.5092, 0.065], ["Te", 0.4764, 0.1776, 0.9926], ["Te", 0.4737, 0.1762, 0.1336], ["Mo", 0.9741, 0.8429, 0.0636], ["Te", 0.6428, 0.5099, 0.9939], ["Te", 0.6403, 0.5097, 0.1346], ["Mo", 0.9744, 0.3444, 0.0647], ["Te", 0.6419, 0.0098, 0.9938], ["Te", 0.641, 0.0097, 0.1345], ["O", 0.6673, 0.1465, 0.4431], ["O", 0.4938, 0.9507, 0.497], ["O", 0.1382, 0.2847, 0.4549], ["Si", 0.6402, 0.1043, 0.3826], ["O", 0.9245, 0.0194, 0.3956], ["O", 0.3717, 0.0934, 0.4644], ["O", 0.1331, 0.0657, 0.5072], ["O", 0.4207, 0.8635, 0.5995], ["O", 0.371, 0.3706, 0.4397], ["O", 0.5817, 0.805, 0.5634], ["Si", 0.8753, 0.5486, 0.733], ["Si", 0.355, 0.8879, 0.367], ["O", 0.22, 0.9731, 0.5825], ["O", 0.3644, 0.6403, 0.6254], ["Si", 0.3696, 0.6379, 0.7672], ["O", 0.634, 0.3405, 0.2722], ["O", 0.9919, 0.9719, 0.7164], ["O", 0.5079, 0.6619, 0.3368], ["Ta", 0.6874, 0.4698, 0.4656], ["O", 0.2384, 0.9686, 0.234], ["O", 0.9365, 0.1179, 0.4898], ["Ta", 0.2573, 0.4901, 0.6623], ["O", 0.9843, 0.5425, 0.6997], ["O", 0.9984, 0.8649, 0.3075], ["O", 0.7955, 0.4448, 0.4093], ["O", 0.3118, 0.5595, 0.4022], ["Ta", 0.9792, 0.7201, 0.3388], ["O", 0.598, 0.1926, 0.5514], ["Ta", 0.2519, 0.8427, 0.5995], ["O", 0.8594, 0.4694, 0.7872], ["Si", 0.3797, 0.405, 0.7532], ["O", 0.1028, 0.4644, 0.6356], ["O", 0.0344, 0.178, 0.7774], ["Ta", 0.3836, 0.2353, 0.4189], ["O", 0.7086, 0.8986, 0.4669], ["O", 0.1725, 0.9655, 0.8299], ["Si", 0.6112, 0.8244, 0.7244], ["Ta", 0.8612, 0.8107, 0.7337], ["O", 0.361, 0.3565, 0.8135], ["O", 0.2608, 0.5845, 0.722], ["Ta", 0.2884, 0.0785, 0.2859], ["O", 0.0823, 0.1896, 0.5762], ["O", 0.588, 0.8093, 0.6594], ["O", 0.3986, 0.1689, 0.8375], ["O", 0.5573, 0.2892, 0.45], ["O", 0.695, 0.273, 0.655], ["O", 0.3048, 0.9126, 0.6691], ["Si", 0.8534, 0.1921, 0.3175], ["Ta", 0.1381, 0.75, 0.4649], ["Si", 0.5065, 0.3423, 0.2914], ["O", 0.6229, 0.2807, 0.7615], ["O", 0.7746, 0.1975, 0.7472], ["O", 0.3958, 0.2442, 0.2527], ["Si", 0.0221, 0.5405, 0.6393], ["O", 0.153, 0.0988, 0.2997], ["O", 0.8952, 0.4723, 0.605], ["O", 0.7617, 0.4191, 0.5176], ["O", 0.2077, 0.1307, 0.4075], ["O", 0.5169, 0.0923, 0.2676], ["O", 0.3504, 0.4229, 0.6313], ["O", 0.3642, 0.2521, 0.5669], ["Ta", 0.5893, 0.3251, 0.697], ["O", 0.981, 0.9991, 0.2153], ["Ta", 0.0196, 0.2279, 0.8424], ["O", 0.0147, 0.1977, 0.6734], ["O", 0.1156, 0.6863, 0.6212], ["Si", 0.6984, 0.0833, 0.706], ["O", 0.349, 0.7622, 0.3398], ["O", 0.1863, 0.1257, 0.6516], ["O", 0.6033, 0.395, 0.6119], ["O", 0.4995, 0.9894, 0.3798], ["Si", 0.4136, 0.025, 0.7031], ["O", 0.4036, 0.6564, 0.4934], ["O", 0.5887, 0.6124, 0.6043], ["O", 0.1644, 0.3666, 0.8566], ["O", 0.3147, 0.6289, 0.8248], ["O", 0.2973, 0.9636, 0.3369], ["O", 0.7863, 0.8647, 0.2899], ["Ta", 0.5334, 0.823, 0.4851], ["O", 0.1562, 0.4568, 0.509], ["Ta", 0.722, 0.3491, 0.5889], ["O", 0.7435, 0.4912, 0.7033], ["O", 0.0652, 0.5831, 0.4467], ["O", 0.012, 0.0867, 0.8801], ["Ta", 0.4779, 0.4444, 0.5785], ["O", 0.2443, 0.3517, 0.7202], ["Ta", 0.7662, 0.2948, 0.8022], ["O", 0.3663, 0.4547, 0.5316], ["O", 0.0398, 0.777, 0.4055], ["O", 0.9274, 0.3213, 0.3508], ["Ta", 0.0159, 0.9405, 0.8552], ["Si", 0.8106, 0.8966, 0.4259], ["Ta", 0.5318, 0.1233, 0.4868], ["O", 0.8165, 0.7532, 0.5502], ["O", 0.8159, 0.7751, 0.6596], ["O", 0.4793, 0.78, 0.7536], ["O", 0.6414, 0.2172, 0.3499], ["O", 0.8108, 0.6442, 0.4634], ["Si", 0.4821, 0.7784, 0.6122], ["O", 0.9148, 0.889, 0.4657], ["Ta", 0.2972, 0.4768, 0.4702], ["O", 0.7696, 0.1087, 0.6508], ["O", 0.9374, 0.1401, 0.293], ["Ta", 0.9173, 0.1394, 0.6123], ["O", 0.9683, 0.828, 0.9044], ["O", 0.1021, 0.7439, 0.274], ["Ta", 0.7293, 0.7823, 0.6017], ["O", 0.2351, 0.7819, 0.527], ["O", 0.9174, 0.6957, 0.7451], ["Ta", 0.9655, 0.9977, 0.2831], ["O", 0.438, 0.2578, 0.347], ["O", 0.8894, 0.2701, 0.8418], ["O", 0.0075, 0.5761, 0.3438], ["Si", 0.4123, 0.6873, 0.3708], ["O", 0.446, 0.1617, 0.6812], ["O", 0.7455, 0.0806, 0.3555], ["O", 0.5483, 0.4867, 0.2973], ["O", 0.9037, 0.258, 0.567], ["O", 0.2368, 0.1341, 0.7584], ["Ta", 0.0622, 0.1008, 0.4492], ["Ta", 0.6433, 0.6232, 0.3492], ["Ta", 0.9426, 0.4512, 0.3976], ["Ta", 0.1187, 0.1494, 0.7137], ["O", 0.9271, 0.3364, 0.4559], ["Ta", 0.2029, 0.1249, 0.5767], ["O", 0.3596, 0.0058, 0.7629], ["O", 0.0292, 0.7805, 0.5102], ["Si", 0.8958, 0.7658, 0.4976], ["O", 0.7341, 0.7759, 0.3901], ["O", 0.887, 0.8656, 0.8063], ["O", 0.2808, 0.8371, 0.4219], ["O", 0.6531, 0.2387, 0.859], ["O", 0.8368, 0.9663, 0.5964], ["O", 0.8042, 0.6345, 0.3319], ["Si", 0.295, 0.0695, 0.7964], ["O", 0.605, 0.5158, 0.4034], ["O", 0.6854, 0.7529, 0.7425], ["O", 0.4778, 0.3812, 0.7214], ["O", 0.7737, 0.2178, 0.2706], ["O", 0.4376, 0.5556, 0.756], ["O", 0.5823, 0.4801, 0.5162], ["O", 0.7108, 0.9701, 0.7342], ["Ta", 0.0052, 0.2917, 0.5042], ["Si", 0.6471, 0.22, 0.2869], ["O", 0.5473, 0.0262, 0.7025], ["O", 0.5011, 0.793, 0.4137], ["H", 0.1503, 0.7016, 0.2776], ["H", 0.1544, 0.8292, 0.2565], ["H", 0.7195, 0.8839, 0.2864], ["H", 0.5099, 0.068, 0.2314], ["H", 0.5641, 0.2136, 0.8543], ["H", 0.3971, 0.2482, 0.8364], ["H", 0.2576, 0.5453, 0.8384], ["H", 0.2969, 0.3651, 0.8333]]}, "structure_after_r2scan": {"lattice_angstrom": [[12.271, 0.0, 0.0], [-6.135, 10.627, 0.0], [0.0, 0.0, 25.593]], "sites_fractional": [["Mo", 0.1164, 0.6648, 0.0608], ["Te", 0.7825, 0.3333, 0.9894], ["Te", 0.7808, 0.3307, 0.1315], ["Mo", 0.2847, 0.9976, 0.0586], ["Te", 0.9477, 0.6609, 0.9913], ["Te", 0.9488, 0.6661, 0.1309], ["Mo", 0.1165, 0.1674, 0.0585], ["Te", 0.7818, 0.8314, 0.989], ["Te", 0.7795, 0.8285, 0.1293], ["Mo", 0.2819, 0.4969, 0.0593], ["Te", 0.9471, 0.1685, 0.9904], ["Te", 0.9493, 0.1648, 0.1298], ["Mo", 0.4484, 0.8305, 0.0588], ["Te", 0.1147, 0.4987, 0.9898], ["Te", 0.1166, 0.4982, 0.1306], ["Mo", 0.4476, 0.3305, 0.0592], ["Te", 0.1173, 0.9992, 0.9898], ["Te", 0.118, 0.0001, 0.1275], ["Mo", 0.6143, 0.6635, 0.0585], ["Te", 0.2829, 0.3321, 0.988], ["Te", 0.2817, 0.3306, 0.1299], ["Mo", 0.7814, 0.9972, 0.0598], ["Te", 0.4477, 0.6635, 0.9883], ["Te", 0.449, 0.6643, 0.1291], ["Mo", 0.6171, 0.1658, 0.0594], ["Te", 0.2808, 0.8289, 0.9887], ["Te", 0.2842, 0.8324, 0.1296], ["Mo", 0.7808, 0.4962, 0.0611], ["Te", 0.4509, 0.165, 0.9886], ["Te", 0.4491, 0.1643, 0.1292], ["Mo", 0.9481, 0.8312, 0.0593], ["Te", 0.6158, 0.4962, 0.9892], ["Te", 0.6129, 0.4974, 0.1301], ["Mo", 0.9475, 0.3334, 0.0607], ["Te", 0.6158, 0.9982, 0.9891], ["Te", 0.6145, 0.9974, 0.1296], ["O", 0.6765, 0.1558, 0.4446], ["O", 0.5036, 0.9571, 0.4997], ["O", 0.1478, 0.2893, 0.4576], ["Si", 0.6397, 0.1099, 0.3847], ["O", 0.9302, 0.0241, 0.3986], ["O", 0.3771, 0.1016, 0.4673], ["O", 0.1417, 0.0721, 0.5094], ["O", 0.4319, 0.8725, 0.6013], ["O", 0.379, 0.379, 0.4403], ["O", 0.5924, 0.8124, 0.5667], ["Si", 0.8824, 0.5539, 0.7341], ["Si", 0.3561, 0.8953, 0.3695], ["O", 0.2298, 0.9792, 0.5841], ["O", 0.3758, 0.6518, 0.63], ["Si", 0.3729, 0.6416, 0.7656], ["O", 0.6314, 0.338, 0.2719], ["O", 0.997, 0.9756, 0.7151], ["O", 0.5155, 0.669, 0.3399], ["Ta", 0.6914, 0.4791, 0.4635], ["O", 0.2295, 0.9659, 0.2349], ["O", 0.9456, 0.1227, 0.4918], ["Ta", 0.2678, 0.4996, 0.6655], ["O", 0.9907, 0.5471, 0.7006], ["O", 0.0035, 0.8629, 0.3171], ["O", 0.8047, 0.4477, 0.4116], ["O", 0.3212, 0.5733, 0.405], ["Ta", 0.9852, 0.7127, 0.3413], ["O", 0.6075, 0.1983, 0.5513], ["Ta", 0.2611, 0.8478, 0.6009], ["O", 0.8647, 0.4748, 0.7881], ["Si", 0.3886, 0.4112, 0.748], ["O", 0.1138, 0.4725, 0.6369], ["O", 0.039, 0.1804, 0.7788], ["Ta", 0.3922, 0.2431, 0.4204], ["O", 0.7194, 0.9007, 0.4711], ["O", 0.1848, 0.9734, 0.8327], ["Si", 0.6194, 0.8296, 0.7273], ["Ta", 0.8693, 0.8167, 0.7383], ["O", 0.3837, 0.3786, 0.8096], ["O", 0.2568, 0.5929, 0.7241], ["Ta", 0.2796, 0.0763, 0.2858], ["O", 0.0891, 0.1965, 0.5774], ["O", 0.6006, 0.8172, 0.662], ["O", 0.409, 0.182, 0.8371], ["O", 0.5641, 0.2953, 0.4504], ["O", 0.7048, 0.2796, 0.6544], ["O", 0.3129, 0.916, 0.6709], ["Si", 0.8449, 0.1805, 0.3188], ["Ta", 0.1424, 0.7433, 0.4674], ["Si", 0.5081, 0.3459, 0.2923], ["O", 0.6309, 0.2871, 0.7608], ["O", 0.7818, 0.2041, 0.7481], ["O", 0.3904, 0.2447, 0.2569], ["Si", 0.0313, 0.5467, 0.6405], ["O", 0.1394, 0.0925, 0.2975], ["O", 0.9069, 0.4794, 0.6046], ["O", 0.7669, 0.4291, 0.5179], ["O", 0.2149, 0.1366, 0.4081], ["O", 0.5164, 0.0899, 0.2697], ["O", 0.3577, 0.4322, 0.6314], ["O", 0.3726, 0.2581, 0.5689], ["Ta", 0.6002, 0.3297, 0.6962], ["O", 0.955, 0.9661, 0.2197], ["Ta", 0.029, 0.2345, 0.8448], ["O", 0.0197, 0.2022, 0.6747], ["O", 0.124, 0.6932, 0.6233], ["Si", 0.7056, 0.0881, 0.708], ["O", 0.3649, 0.7778, 0.3422], ["O", 0.1922, 0.1329, 0.6529], ["O", 0.6143, 0.4021, 0.6104], ["O", 0.4927, 0.007, 0.3888], ["Si", 0.4215, 0.0308, 0.7043], ["O", 0.4181, 0.6633, 0.4948], ["O", 0.5966, 0.6173, 0.6049], ["O", 0.1781, 0.371, 0.8536], ["O", 0.3338, 0.6226, 0.8256], ["O", 0.2928, 0.9629, 0.3375], ["O", 0.7667, 0.8049, 0.292], ["Ta", 0.5448, 0.8304, 0.488], ["O", 0.1655, 0.4623, 0.5108], ["Ta", 0.7329, 0.3558, 0.5872], ["O", 0.7518, 0.4982, 0.7033], ["O", 0.0733, 0.5774, 0.4479], ["O", 0.0198, 0.0937, 0.8817], ["Ta", 0.4865, 0.4505, 0.5797], ["O", 0.2474, 0.353, 0.7199], ["Ta", 0.7748, 0.3002, 0.8041], ["O", 0.3746, 0.4609, 0.5326], ["O", 0.0411, 0.7647, 0.409], ["O", 0.9243, 0.3083, 0.3535], ["Ta", 0.0292, 0.9474, 0.8607], ["Si", 0.8202, 0.8999, 0.4293], ["Ta", 0.5374, 0.1274, 0.4872], ["O", 0.829, 0.7599, 0.5534], ["O", 0.8188, 0.7786, 0.6632], ["O", 0.4851, 0.7845, 0.7547], ["O", 0.6454, 0.2226, 0.3505], ["O", 0.8178, 0.6511, 0.466], ["Si", 0.4938, 0.7882, 0.6152], ["O", 0.928, 0.8947, 0.4679], ["Ta", 0.3065, 0.4839, 0.4714], ["O", 0.7752, 0.1109, 0.6525], ["O", 0.9175, 0.115, 0.295], ["Ta", 0.9232, 0.1435, 0.6138], ["O", 0.9677, 0.8187, 0.9021], ["O", 0.0984, 0.7414, 0.2736], ["Ta", 0.7388, 0.7875, 0.6044], ["O", 0.2441, 0.781, 0.5293], ["O", 0.9261, 0.7014, 0.7468], ["Ta", 0.9552, 0.9794, 0.2869], ["O", 0.4476, 0.2689, 0.3499], ["O", 0.9002, 0.2795, 0.8419], ["O", 0.017, 0.5696, 0.3454], ["Si", 0.4246, 0.7007, 0.3735], ["O", 0.455, 0.1658, 0.6803], ["O", 0.7336, 0.0722, 0.3571], ["O", 0.5564, 0.4931, 0.2977], ["O", 0.9086, 0.2621, 0.5689], ["O", 0.2434, 0.1406, 0.7598], ["Ta", 0.0716, 0.1056, 0.4509], ["Ta", 0.6582, 0.6384, 0.3448], ["Ta", 0.9472, 0.4454, 0.3987], ["Ta", 0.1208, 0.1519, 0.7163], ["O", 0.934, 0.3363, 0.4589], ["Ta", 0.2116, 0.1308, 0.5791], ["O", 0.3683, 0.0147, 0.7639], ["O", 0.0379, 0.7801, 0.513], ["Si", 0.9068, 0.7709, 0.5004], ["O", 0.7469, 0.781, 0.3928], ["O", 0.9062, 0.8813, 0.8077], ["O", 0.2812, 0.836, 0.4236], ["O", 0.6577, 0.2422, 0.8586], ["O", 0.8454, 0.9706, 0.598], ["O", 0.8124, 0.6254, 0.3339], ["Si", 0.3032, 0.0774, 0.7981], ["O", 0.6198, 0.5295, 0.4024], ["O", 0.6931, 0.7588, 0.7473], ["O", 0.4852, 0.3867, 0.716], ["O", 0.7722, 0.2142, 0.2721], ["O", 0.4353, 0.5606, 0.7407], ["O", 0.5874, 0.4864, 0.5158], ["O", 0.718, 0.9756, 0.7372], ["Ta", 0.0154, 0.2961, 0.5073], ["Si", 0.6466, 0.2193, 0.2871], ["O", 0.5546, 0.0303, 0.7042], ["O", 0.5142, 0.8081, 0.4161], ["H", 0.1384, 0.6915, 0.2692], ["H", 0.1485, 0.8269, 0.2554], ["H", 0.7276, 0.7921, 0.2577], ["H", 0.509, 0.059, 0.2345], ["H", 0.5685, 0.2178, 0.8549], ["H", 0.4135, 0.2639, 0.8343], ["H", 0.2689, 0.5408, 0.8388], ["H", 0.317, 0.3797, 0.8308]]}, "definitions": "The barrier for holes is the channel's valence edge less the insulator's, and that for electrons is the insulator's conduction edge less the channel's. By our own rule, the glass's valence edge passes over one filled level for every 20 anions, which in oxides usually puts it 0.2 to 0.7 eV under the highest, and with nitrogen can put it further. Its conduction edge passes over up to as many empty levels that are spread over fewer than ten atoms.", "run_times": ["r²SCAN and HSE06 on the channel in our DFT code, 2 runs (3 to 12 atoms): 17 to 235 s each on 16 vCPUs (AMD EPYC, Intel Xeon).", "melt, quench and vibrations of the glass with PET-MAD, 6 runs (99 atoms): 1,942 to 2,043 s each on 4 vCPUs (AMD EPYC).", "r²SCAN relaxation of the glass in our DFT code, 6 runs (99 atoms): 217 to 488 s each on 16 vCPUs (AMD EPYC, Intel Xeon).", "levels of the glass in our DFT code, once with HSE06 and twice with dielectric-dependent PBE0, 6 runs (99 atoms): 219 to 528 s each on 16 vCPUs (AMD EPYC, Intel Xeon).", "melt and quench of the film with PET-MAD, 16 runs (154 atoms): 1,973 to 4,379 s each on 4 vCPUs (AMD EPYC).", "relaxation of the sheet on the film with PET-MAD and D3, 16 runs (190 atoms): 399 to 1,083 s each on 4 vCPUs (AMD EPYC).", "r²SCAN+rVV10 relaxation of the stack in our DFT code, 16 runs (190 atoms): 108 to 1,097 s each on 16 vCPUs (AMD EPYC, Intel Xeon)."]}